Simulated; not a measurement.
{"formula": "Hf2PdGe2", "space_group": "C2/m", "property": "band gap", "method": {"name": "HSE06, without phonons or spin–orbit coupling", "program": "dft", "known_error": "In our tests HSE06 closed several narrow gaps, of up to 0.3 eV, and an optical one of 0.75 eV. A zero can also be false where the real crystal has a lower symmetry."}, "structure": {"cell": {"a": 10.329, "b": 3.987, "c": 9.585, "beta": 117.64}, "sites": [["Hf", "4i", 0.0109, 0, 0.1835], ["Hf", "4i", 0.1907, 0, 0.6008], ["Pd", "4i", 0.2878, 0, 0.1459], ["Ge", "4i", 0.366, 0, 0.9289], ["Ge", "4i", 0.4676, 0, 0.6124]], "relaxed_in": "r²SCAN", "starting_structure": "a calculated one from the Alexandria database"}, "values": {"band_gap_eV": 0.0}, "ground_state": {"method": "r²SCAN", "program": "dft", "energy_above_hull_meV_per_atom": 69, "band_gap_eV": 0.0, "band_gap_with_spin_orbit_eV": 0.0, "magnetic_order": "none"}, "run_times": {"this_property": ["HSE06 single point with band energies (10 atoms, 100 k-points, bands at 9 k-points): 62 s on 16 vCPUs (Intel Xeon)."]}}